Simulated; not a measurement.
{"formula": "Li2AuSn2", "space_group": "I4_1/amd", "property": "surface energy and work function", "of": {"face": "(0 0 1)", "termination": "half a plane of Au, with LiSn at 1.49 Å beneath it as cut"}, "method": {"name": "r²SCAN on a slab", "program": "dft", "known_error": "In our r²SCAN tests, work functions were 0.2 eV too low on average and up to 0.7 (37 faces of 16 crystals), and five elements' mean surface energies within 21% of measurement; compounds' are untested."}, "notes": ["The surface stress is rough: in our test on one face of a metal, it went from 0.8 to 1.9 N/m with the mesh and the thickness.", "The cut leaves half of one plane on each side, and a face that ends in a whole plane can have very different values.", "The cut breaks 9.5 Au–Sn (2.75 Å), 9.5 Li–Au (2.72 Å) and 9.5 Li–Sn (2.98 Å) bonds per nm², for the two new faces together.", "The slab is bare and stoichiometric. A learned potential (PET-OMat) chose its cut and starting positions, from which r²SCAN relaxed it. A reconstruction may have been missed, and no other thickness was tried.", "The values leave out spin–orbit coupling."], "values": {"surface_energy_J_per_m2": 0.73, "work_function_eV": 4.32, "tensile_surface_stress_averaged_over_directions_N_per_m": 0.4, "outer_atoms_move_out_from_slab_middle_A": {"Au": -0.67}}, "structure": {"origin_choice": 2, "cell": {"a": 4.582, "c": 19.755}, "sites": [["Li", "8e", 0, 0.25, 0.0511], ["Au", "4a", 0, 0.75, 0.125], ["Sn", "8e", 0, 0.25, 0.202]], "relaxed_in": "r²SCAN", "starting_structure": "a calculated one from the Materials Project", "slab": {"atoms": 40, "thickness_A": 19.8, "surface_cell": {"a": 6.48, "b": 6.48, "gamma": 90.0}}}, "ground_state": {"method": "r²SCAN", "program": "dft", "energy_above_hull_meV_per_atom": 0, "magnetic_order": "none"}, "run_times": {"this_property": ["The learned potential PET-OMat, first guess at the structure, which DFT may not use (10 atoms): 8 s on 4 vCPUs (AMD EPYC).", "The learned potential PET-OMat, screening and relaxations of candidate slabs, 3 runs (at most 112 atoms): from 48 s (1 face) to 5.2 min (13 faces) on 16 vCPUs (AMD EPYC), summing to 7.0 min.", "r²SCAN relaxation in a fixed cell, 4 runs (cell with vacuum): from 41 s (40 atoms, 36 k-points, 5 steps) to 71 s (30 atoms, 32 k-points, 8 steps) on 16 vCPUs (AMD EPYC), summing to 3.7 min.", "r²SCAN single point, 7 runs: from 29 s (10 atoms, 1,080 k-points) to 69 s (30 atoms, 72 k-points, cell with vacuum) on 16 vCPUs (AMD EPYC), summing to 5.4 min.", "Together these used 4.3 vCPU-hours.", "These runs were for 4 cuts of its faces together."]}}